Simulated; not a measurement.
{"formula": "SrLa4Cr5O15", "space_group": "C2/m", "property": "magnetic moments under pressure", "method": {"name": "r²SCAN+U (U = 1 eV on Cr), from cells of slightly less and more volume with the shape and atoms relaxed, at 0 K", "program": "dft", "known_error": "In our tests of r²SCAN on three strongly magnetic metals, the net moment's fall with pressure was within 12% of the measured one in two of them, but three times too small in YFe₂, and in 29 crystals whose d ln m/d ln V was 1 or more, another meta-GGA found no magnetic order in half, and typically differed by a factor of two in the rest."}, "notes": ["The remaining notes are on the crystal's structure and ground state.", "r²SCAN+U can choose the wrong magnetic order, or give one to a crystal that really has none."], "caution": "Some of these results are doubtful; see the notes after them.", "values": {"log_moment_slope_with_log_volume": null, "hydrostatic_bulk_modulus_GPa": null}, "structure": {"cell": {"a": 16.357, "b": 5.476, "c": 6.694, "beta": 105.58}, "sites": [["Sr", "2a", 0, 0, 0], ["La", "4i", 0.1995, 0, 0.7998], ["La", "4i", 0.4015, 0, 0.6015], ["Cr", "2c", 0, 0, 0.5], ["Cr", "4i", 0.2002, 0, 0.2994], ["Cr", "4i", 0.4002, 0, 0.1004], ["O", "2b", 0, 0.5, 0], ["O", "4f", 0.25, 0.25, 0.5], ["O", "4i", 0.1012, 0, 0.4033], ["O", "4i", 0.3018, 0, 0.2073], ["O", "8j", 0.0506, 0.2541, 0.6946], ["O", "8j", 0.1544, 0.2535, 0.0993]], "relaxed_in": "r²SCAN+U (U = 1 eV on Cr)", "starting_structure": "a calculated one from the Materials Project"}, "ground_state": {"method": "r²SCAN+U", "program": "dft", "energy_above_hull_meV_per_atom": 27, "magnetic_order": "antiferromagnetic"}, "notes_on_the_results": {"notes": ["Under pressure the cell's shape doesn't follow smoothly, so the numbers that follow may be far off, and don't count as results. With 2% less and more volume (steps of 0.02 in ln V), and the shape and atoms relaxed, in the same magnetic order, the pressure changes by +4.17 and −4.48 GPa, which is a bulk modulus of 216 GPa. Each 1% of volume changes a by 0.06%, b by 0.51% and c by 0.33%, and the angles too. The integral of the spin density's size, which is 0.56 μB per atom, changes by −0.58% when squeezed and by +0.55% when stretched, so d ln m/d ln V is 0.28.", "Its elastic constants didn't settle whether the structure is mechanically stable, and these results are for it with its symmetry kept.", "The remaining notes are on the crystal's structure and ground state.", "The crystal's relaxation began in space group Cm with 25 atoms in the primitive cell, and ended within 0.03 Å of the higher symmetry of space group C2/m.", "The ground state's Fermi level lies less than 0.1 eV below a gap of about 2.6 eV, with 2 holes between them for every 50 atoms. A functional without exact exchange, or a high symmetry, can spread out a carrier that the real crystal traps.", "The crystal comes out as a metal with its U, which suits insulators: a U favours moments, and an order of charges or orbitals that would open a gap can be missed."]}, "run_times": {"this_property": ["r²SCAN+U relaxation in a fixed cell, 9 runs (50 atoms, 180 k-points, spin-polarised): from 3.0 min (1 step) to 11 min (6 steps) on 16 vCPUs (AMD EPYC), summing to 61 min."]}}